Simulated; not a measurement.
{"formula": "YScO2S", "space_group": "P4mm", "property": "refractive index and optical absorption", "method": {"name": "r²SCAN by independent particles, moved to HSE06's gap, without excitons, local fields, phonons or spin–orbit coupling", "program": "dft", "known_error": "In our tests on 54 crystals with direct gaps over 1.2 eV, it missed the refractive index measured below the gap by 3% on average, while Abbe numbers were about a quarter too high, and absorption near the edge was often only half the measured."}, "notes": ["The remaining notes are on the crystal's structure and ground state.", "The gap in r²SCAN is typically 20 to 30% too narrow, by our tests."], "structure": {"cell": {"a": 3.82, "c": 5.832}, "sites": [["Y", "1a", 0, 0, 0], ["Sc", "1b", 0.5, 0.5, 0.3408], ["O", "2c", 0.5, 0, 0.2156], ["S", "1b", 0.5, 0.5, 0.7695]], "relaxed_in": "r²SCAN", "starting_structure": "a calculated one from the Open Quantum Materials Database"}, "values": {"refractive_index_at_long_wavelengths": 2.1, "electronic_permittivity": 4.42, "refractive_index_at_589_nm": 2.16, "refractive_index_at_589_nm_by_polarisation": {"across c": 2.16, "along c": 2.17}, "birefringence_at_long_wavelengths": 0.003, "birefringence_at_589_nm": 0.008, "abbe_number": 27, "onset_of_direct_absorption_at_1_per_μm_eV": 5.12, "onset_above_band_gap_eV": 0.72, "onset_of_direct_absorption_at_10_per_μm_eV": 5.31, "direct_absorption_at_589_nm_per_μm": 0, "efficiency_of_an_ideal_solar_cell_0.5_μm_thick_by_direct_absorption_percent": 0.0}, "ground_state": {"method": "r²SCAN", "program": "dft", "energy_above_hull_meV_per_atom": 38, "magnetic_order": "none"}, "notes_on_the_results": {"notes": ["Every transition is moved up by 0.77 eV, which makes the least direct gap 4.48 eV, as in HSE06. The band gap in HSE06 is 4.40 eV, and without phonons nothing is absorbed between the two.", "The transition across r²SCAN's least direct gap, at R, is forbidden or nearly so: its Kane energy 2|p|²/m is under 0.01 eV. The first transition at that point whose mean Kane energy is 1 eV or more lies 1.06 eV higher.", "Direct absorption that is under 1 per μm, but can still matter in a thick piece, begins at the least direct gap of 4.48 eV.", "Some polarisation reaches 1 per μm at 5.07 eV, and at 5.29 eV all of them do, a spread of 0.22 eV. By axis, it is first reached at 5.07 eV across c and 5.29 eV along c.", "Up to 11 eV, the mean ε₂, smoothed, has peaks of 11 at 6.6 eV and 6.5 at 9.2 eV.", "The onsets share the error of HSE06's gap. In our tests on crystals other than halides to which it gave 4 to 6 eV, HSE06 missed 14 measured band gaps by 0.4 eV on average, nearly always too narrow, and 28 edges of absorption by as much, either way."]}, "run_times": {"this_property": ["HSE06 single point with band energies (5 atoms, 64 k-points, bands at 1 k-point): 9 s on 16 vCPUs (AMD EPYC).", "r²SCAN single point with independent-particle optics, 2 runs (5 atoms, 192 k-points): 7 s (1 k-point for the optics, 21 empty bands) and 28 s (28 empty bands) on 4 vCPUs (AMD EPYC).", "Together these used 4.7 vCPU-minutes."]}}